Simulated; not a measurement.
{"formula": "SrSe", "space_group": "Fm-3m", "property": "the optical frequencies, with the atoms that move in each", "method": {"name": "lattice dynamics at Γ, starting from the crystal as relaxed in r²SCAN+D3", "program": "our DFT code", "run_in": "r²SCAN+D3", "as_run": ["Our DFT code calculated the vibrations at Γ by perturbation theory in r²SCAN+D3, for the relaxed crystal."], "in_general": "The harmonic frequencies at the zone centre of the primitive cell are calculated in the ground state's own method and magnetic order, for a metal or an insulator. They leave out the longitudinal shift, anharmonicity and the rest of the zone, so they can't show that a crystal is stable. Against 15 or more crystals' measurements, r²SCAN's and HSE06's highest frequency was typically 2 or 3% off, more if soft. Our DFT code gives the force constants, or VASP the forces on displaced atoms, from which our own scripts take them. The scripts impose the crystal's symmetry and the acoustic sum rule, and find the modes."}, "notes": ["Our DFT code calculated the vibrations at Γ by perturbation theory in r²SCAN+D3, for the relaxed crystal."], "structure": {"cell": {"a": 6.237}, "sites": [["Sr", "4a", 0, 0, 0], ["Se", "4b", 0.5, 0.5, 0.5]], "relaxed_in": "r²SCAN+D3", "starting_structure": "a measured one from the Crystallography Open Database"}, "values": {"lowest_optical_vibration_at_Γ_in_cm⁻¹": 140, "highest_vibration_at_Γ_without_the_longitudinal_shift_in_cm⁻¹": 140}, "notes_on_the_results": {"notes": ["Optical vibrations at Γ in cm⁻¹: 140 (×3). Its kinetic energy is 53% Se and 47% Sr. In a polar crystal these are the transverse frequencies.", "Each element's frequency in cm⁻¹, if one of its atoms moved in every primitive cell, all in step, with the other atoms held, as a root mean square over sites and directions: Sr 97 and Se 102. The root mean square of all the frequencies at Γ, with the three acoustic ones as zero, is 99 cm⁻¹."]}, "run_times": {"this_calculation": ["Our DFT code, r²SCAN+D3 DFPT Γ-point phonons with their ground state (2 atoms, 5×5×5 k-mesh): 5 s on 4 vCPUs (Intel Xeon)."]}}